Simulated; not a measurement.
{"formula": "NaEuB12", "space_group": "Fm-3m", "property": "relaxed structure and formation energy", "method": {"name": "r²SCAN", "program": "dft", "known_error": "On alloys and other crystals with few anions or none in our tests, it missed measured formation enthalpies by 0.05 eV per atom and volumes by 1.5% on average. Its competing phases and elements may have used any of our builds. Put on one zero, their energies agreed within 0.13 meV per atom in nine of ten, but about one magnetic run in fifty ended in another state."}, "notes": ["A learned potential took the relaxation's first steps, and DFT finished it. No distortion of lower symmetry was looked for, except any that an order of spins or orbitals brings, so the crystal may be unstable against one.", "The hull is built from a list of measured and predicted phases of these elements, in the same method. Most of those were relaxed by a learned potential and then loosely by DFT, which in a few left the potential's cell as it was.", "The states at the Fermi level are averaged over about 0.1 eV.", "Our list of phases has no other structure of this formula, so none was compared.", "r²SCAN puts Eu's filled 4f levels too high, which narrows the gap of a compound of divalent Eu or closes it, and its volume can be 5% too small. It also binds trivalent Eu too weakly, by about 0.6 eV for each Eu atom beyond its usual error, in our test against measurement.", "r²SCAN can choose the wrong magnetic order in a metal."], "values": {"formation_energy_eV_per_atom": -0.341, "energy_above_hull_meV_per_atom": 0, "cohesive_energy_eV_per_atom": 5.88, "band_gap_eV": 0.0, "states_at_fermi_level_per_eV_per_atom": 0.13, "unenhanced_sommerfeld_coefficient_mJ_per_K2_per_mol_of_atoms": 0.3, "density_g_per_cm3": 3.55, "volume_Å3_per_atom": 10.19, "magnetic_order": "antiferromagnetic", "kind_of_order_is_decided_in_this_method": true, "net_moment_μB_per_formula_unit": 0.0, "dimensions_of_bonding": 3, "is_polar": false, "nearest_neighbours_Å": {"B–B": 1.66, "Eu–B": 3.05, "Na–B": 3.05}, "neighbours": {"Na": "24 B at 3.05 Å", "Eu": "24 B at 3.05 Å", "B": "5 B (1 at 1.66 and 4 at 1.76 Å), 2 Na at 3.05 Å and 2 Eu at 3.05 Å"}, "lowest_mixture_of_other_formulas": [{"formula": "NaEu2B18", "space_group": "P4/mmm", "share_of_atoms": 0.75, "formation_energy_eV_per_atom": -0.411, "structure_is_by_analogy": true}, {"formula": "Na3B20", "space_group": "Cmmm", "share_of_atoms": 0.224, "formation_energy_eV_per_atom": -0.097, "structure_is_from": "the Materials Project"}, {"formula": "NaB3", "space_group": "P4/mbm", "share_of_atoms": 0.026, "formation_energy_eV_per_atom": -0.109, "structure_is_by_analogy": true}], "energy_above_that_mixture_meV_per_atom": -8}, "structure": {"cell": {"a": 8.293}, "sites": [["Na", "4a", 0, 0, 0], ["Eu", "4b", 0.5, 0.5, 0.5], ["B", "48g", 0.1003, 0.25, 0.25]], "relaxed_in": "r²SCAN", "before_relaxation": {"source": "a calculated one, made by putting other elements into a structure from the Materials Project or the Crystallography Open Database and relaxing it with the learned potential PET-OMat", "space_group": "Fm-3m", "cell": {"a": 8.309}, "sites": [["Na", "4a", 0, 0, 0], ["Eu", "4b", 0.5, 0.5, 0.5], ["B", "48g", 0.1003, 0.25, 0.25]]}}, "notes_on_the_results": {"notes": ["The formation energy is relative to bcc Na, distorted bcc Eu (antiferromagnetic in r²SCAN) and α-rhombohedral B.", "The relaxed crystal is itself among the listed phases, one built by analogy with a form of NaCaB₁₂.", "It has no gap, as the valence and conduction bands overlap, by at least 0.27 eV."]}, "run_times": {"relaxation_and_ground_state": ["The learned potential PET-OMat, first guess at the structure, which DFT may not use (14 atoms): 6 s on 4 vCPUs (Intel Xeon).", "r²SCAN single point, 2 runs (14 atoms, spin-polarised): 9 s (6×6×6 k-mesh, light settings) and 13 s (4×4×4 k-mesh) on 4 vCPUs (Intel Xeon).", "r²SCAN single point, 2 runs (28 atoms, 108 k-points, spin-polarised, light settings): 7 to 14 s each on 16 vCPUs (Intel Xeon).", "r²SCAN relaxation, 4 runs (spin-polarised): from 8 s (14 atoms, 9×9×9 k-mesh, 2 steps) to 43 s (28 atoms, 432 k-points, 4 steps) on 16 vCPUs (Intel Xeon), summing to 72 s.", "r²SCAN single point with band energies, 3 runs (28 atoms, 432 k-points, spin-polarised): from 27 s (bands at 98 k-points) to 64 s (bands at 301 k-points) on 16 vCPUs (Intel Xeon), summing to 2.1 min.", "Together these used 60 vCPU-minutes."]}}